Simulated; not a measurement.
{"formula": "Mg2ZrZn", "space_group": "Pmma", "property": "relaxed structure and formation energy", "method": {"name": "r²SCAN", "program": "dft", "known_error": "On alloys and other crystals with few anions or none in our tests, it missed measured formation enthalpies by 0.05 eV per atom and volumes by 1.5% on average. Its competing phases and elements may have used any of our builds. Put on one zero, their energies agreed within 0.13 meV per atom in nine of ten, but about one magnetic run in fifty ended in another state."}, "notes": ["A learned potential took the relaxation's first steps, and DFT finished it. No distortion of lower symmetry was looked for, except any that an order of spins or orbitals brings, so the crystal may be unstable against one.", "The hull is built from a list of measured and predicted phases of these elements, in the same method. Most of those were relaxed by a learned potential and then loosely by DFT, which in a few left the potential's cell as it was.", "In our tests the cohesive energies of 22 transition metals missed by 0.4 eV per atom on average, and a compound carries its elements' errors in proportion.", "The states at the Fermi level are averaged over about 0.1 eV.", "A label such as Mg1 counts that element's sites, in the structure's order.", "The formation energy is relative to hcp Mg, ω-Zr (lower in r²SCAN than its usual form) and hcp Zn.", "Our list of phases has no other structure of this formula, so none was compared."], "caution": "Some of these results are doubtful; see the notes after them.", "structure": {"cell": {"a": 4.779, "b": 3.369, "c": 9.895}, "sites": [["Mg", "2e", 0.25, 0, 0.1394], ["Mg", "2f", 0.25, 0.5, 0.8717], ["Zr", "2e", 0.25, 0, 0.6067], ["Zn", "2f", 0.25, 0.5, 0.359]], "relaxed_in": "r²SCAN", "before_relaxation": {"source": "a calculated one from the Alexandria database", "space_group": "Pmma", "cell": {"a": 4.864, "b": 3.3, "c": 10.088}, "sites": [["Mg", "2e", 0.25, 0, 0.1519], ["Mg", "2f", 0.25, 0.5, 0.8818], ["Zr", "2e", 0.25, 0, 0.6129], ["Zn", "2f", 0.25, 0.5, 0.372]]}}, "values": {"formation_energy_eV_per_atom": -0.09, "energy_above_hull_meV_per_atom": 71, "cohesive_energy_eV_per_atom": 2.74, "band_gap_eV": 0.0, "states_at_fermi_level_per_eV_per_atom": 0.4, "unenhanced_sommerfeld_coefficient_mJ_per_K2_per_mol_of_atoms": 0.95, "density_g_per_cm3": 4.28, "volume_Å3_per_atom": 19.91, "magnetic_order": "antiferromagnetic", "kind_of_order_is_decided_in_this_method": false, "net_moment_μB_per_formula_unit": 0.0, "dimensions_of_bonding": 3, "is_polar": false, "nearest_neighbours_Å": {"Mg–Zn": 2.75, "Mg–Mg": 2.93, "Zr–Zn": 2.94}, "neighbours": {"Mg1": "2 Zn at 2.75 Å and 8 Mg (4 at 2.93, 2 at 3.14 and 2 at 3.37 Å)", "Mg2": "10 Mg at 2.93 to 3.49 Å, 2 Zr at 3.12 Å and 2 Zn at 3.30 Å", "Zr": "6 Zn (4 at 2.94 and 2 at 2.97 Å), 2 Mg at 3.12 Å and 4 Zr (2 at 3.19 and 2 at 3.37 Å)", "Zn": "4 Mg (2 at 2.75 and 2 at 3.30 Å) and 6 Zr (4 at 2.94 and 2 at 2.97 Å)"}, "shortest_distances_of_other_pairs_Å": {"Zn–Zn": 3.37}, "lowest_mixture_of_other_formulas": [{"formula": "ZrZn", "space_group": "Pm-3m", "share_of_atoms": 0.5, "formation_energy_eV_per_atom": -0.322, "structure_is_from": "the Materials Project"}, {"formula": "Mg", "share_of_atoms": 0.5}], "energy_above_that_mixture_meV_per_atom": 71}, "notes_on_the_results": {"notes": ["The magnetic order is undecided, since the lowest states are too close to rank with confidence. DFT often gives a metal weak moments that the real one lacks, so this one's may not be real."]}, "run_times": {"relaxation_and_ground_state": ["The learned potential PET-MAD, first guess at the structure, which DFT may not use (8 atoms): 10 s on 4 vCPUs (AMD EPYC).", "r²SCAN single point, 10 runs (8 atoms): from 6 s (216 k-points, light settings) to 31 s (576 k-points) on 4 vCPUs (Intel Xeon), summing to 3.3 min.", "r²SCAN single point, 14 runs (spin-polarised): from 5 s (16 atoms, 96 k-points, light settings) to 44 s (32 atoms, 60 k-points, light settings) on 16 vCPUs, summing to 3.2 min.", "r²SCAN relaxation, 3 runs: from 5 s (8 atoms, 240 k-points, 7 steps) to 44 s (16 atoms, 288 k-points, spin-polarised, 6 steps) on 16 vCPUs, summing to 72 s.", "r²SCAN single point (8 atoms, 216 k-points, spin-polarised, light settings): 3.4 min on 4 vCPUs (Intel Xeon).", "r²SCAN single point with band energies (16 atoms, 288 k-points, bands at 162 k-points, spin-polarised): 16 s on 16 vCPUs (AMD EPYC).", "Together these used 1.7 vCPU-hours."]}}